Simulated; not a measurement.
{"formula": "Cu8O7", "space_group": "I-4m2", "property": "magnetic ground state among collinear orders", "method": {"name": "r²SCAN+U (U = 3 eV on Cu)", "program": "dft", "known_error": "It can choose the wrong order, or give one to a crystal that really has none, and on three antiferromagnets of divalent Cu in our tests, r²SCAN with a U made the strongest coupling 1.3 to 1.9 times the measured one. Its competing phases and elements may have used one too. Put on one zero, their energies agreed within 0.13 meV per atom in nine of ten, but about one magnetic run in fifty ended in another state."}, "notes": ["The moments are spins alone, and a site's is that within a sphere whose radius is about 0.4 of its atom's shortest bond.", "A label such as Cu1 counts that element's sites, in the structure's order.", "The polarisation is averaged over about 0.1 eV, and is negative since it favours the spin of the negative moments."], "caution": "Some of these results are doubtful; see the notes after them.", "values": {"magnetic_order": "ferrimagnetic", "kind_of_order_is_decided_in_this_method": false, "net_moment_μB_per_formula_unit": 0.0, "site_moments_μB": {"Cu1": [0.32, 0.29], "Cu2": [0.63, -0.64], "O1": 0.46, "O2": -0.16, "O3": -0.14, "O4": [0.06, -0.12], "O5": [0.09, -0.05]}, "spin_polarisation_at_fermi_level_percent": -100, "whole_band_gap_of_the_insulating_spin_eV": 1.11, "list_of_orders": [{"order": "the ground state's order (spins opposed in none of the Cu1–Cu1 pairs at 2.84 Å, half of the Cu2–Cu2 pairs at 2.84 Å and 3/4 of the Cu1–Cu2 pairs at 2.88 Å)", "energy_meV_per_magnetic_atom": -16.2}, {"order": "spins opposed in none of the Cu1–Cu1 pairs at 2.84 Å, none of the Cu2–Cu2 pairs at 2.84 Å and half of the Cu1–Cu2 pairs at 2.88 Å", "energy_meV_per_magnetic_atom": -16.0}, {"order": "spins opposed in none of the Cu1–Cu1 pairs at 2.84 Å, none of the Cu2–Cu2 pairs at 2.84 Å and all of the Cu1–Cu2 pairs at 2.88 Å", "energy_meV_per_magnetic_atom": -12.2}, {"order": "parallel spins", "energy_meV_per_magnetic_atom": 0}, {"order": "spins opposed in all of the Cu1–Cu1 pairs at 2.84 Å, all of the Cu2–Cu2 pairs at 2.84 Å and half of the Cu1–Cu2 pairs at 2.88 Å", "energy_meV_per_magnetic_atom": 18.8}]}, "structure": {"cell": {"a": 5.762, "c": 10.156}, "sites": [["Cu", "8i", 0.2537, 0, 0.1338], ["Cu", "8i", 0.2533, 0, 0.621], ["O", "2a", 0, 0, 0], ["O", "2b", 0, 0, 0.5], ["O", "2c", 0, 0.5, 0.25], ["O", "4e", 0, 0, 0.2535], ["O", "4f", 0, 0.5, 0.5134]], "relaxed_in": "r²SCAN+U (U = 3 eV on Cu)", "starting_structure": "a calculated one from the Alexandria database"}, "ground_state": {"method": "r²SCAN+U", "program": "dft", "energy_above_hull_meV_per_atom": 98}, "notes_on_the_results": {"notes": ["Another order lies about as low in the rougher runs, and the net moment is small, so the kind of order isn't decided.", "By their coarse meshes of k-points, the list's energies can be several meV off.", "Another structure of this formula, one from the Materials Project in space group Cm, lies 10 meV per atom below the crystal.", "Spins are opposed in half of the Cu2–Cu2 pairs at 2.84 Å and in half at 2.92 Å.", "This is the lowest state found from 46 collinear starts. The list's distances and energies, per magnetic atom, are from rougher runs with fewer k-points, on the structure relaxed from parallel spins. With the two compared states relaxed and with the full k-points, this state lies 19.5 meV per magnetic atom below parallel spins. The list leaves out further states, from −12.1 up. The atoms that count as magnetic here are half of the Cu.", "In its magnetic order, a distortion strains the crystal by up to 2.5% and shifts atoms by up to 0.07 Å, which is averaged out in the structure that is given.", "The electrons with a U may settle in several states, and this is the lowest that a search found in this cell.", "It is a half-metal, with its gap in the spin of the positive moments.", "The crystal comes out as a metal with its U, which suits insulators: a U favours moments, and an order of charges or orbitals that would open a gap can be missed."]}}